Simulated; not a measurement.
{"formula": "La3Ni3Al", "space_group": "Cmcm", "property": "orbital make-up of the electronic states", "method": {"name": "r²SCAN, with Löwdin's projections of the states", "program": "our DFT code", "known_error": "In our tests on 61 crystals, our DFT code and VASP agreed within 0.05 eV on a centre and 1 point on a share nine times in ten, but another choice of orbitals often changes a share by 10 to 60% of itself, and typically moves a centre by 0.1 eV, or by 0.3 for an early metal's d and 0.7 for a metal's p."}, "notes": ["Our DFT code projects the states on free atoms' orbitals, made orthogonal by Löwdin's method, and our own script averages over energy, so counts and shares are approximate.", "A shell's centre is the mean energy of the middle 80% of its filled states, over all its element's atoms, and its marks are the means around their 10% and 90% points. Its count includes its share of the bonds, so a formally empty shell has one too.", "Energies are from the Fermi level, and states are counted down to −12 eV, or −17 for La 5d and Al 3p. A shell may have gaps between its marks, so its centre is a mean and needn't be a level. Weight in a distant band can pull a mark far out, and the centre too.", "Densities of states are of both spins, and are converged to about 5%, except beside narrow peaks and in dips. Those at the Fermi level are averaged over about 0.1 eV, so beside a steep edge they take in its tail.", "The rest of the states lies in shells that aren't named, such as most elements' outer s, or in no orbital, as between the atoms. Most metals' empty p shells aren't projected on, so their neighbours' counts and shares take in part of that weight.", "The d shell of La is wide enough to take in part of the neighbours' states, so its weight in the filled states and at the Fermi level can be too high.", "The f shell of La is empty in the free atom, so its count is mixed in from other states, and its weight in the filled states and at the Fermi level depends much on the projection."], "structure": {"cell": {"a": 4.085, "b": 10.708, "c": 13.759}, "sites": [["La", "4c", 0, -0.0001, 0.25], ["La", "8f", 0, 0.2772, 0.1055], ["Ni", "4c", 0, 0.6895, 0.25], ["Ni", "8f", 0, 0.4334, 0.5842], ["Al", "4a", 0, 0, 0]], "relaxed_in": "r²SCAN", "starting_structure": "a calculated one from the Alexandria database"}, "values": {"filled_shells": {"La 5d": {"electrons_per_atom": 2.4, "centre_eV": -1.89, "lower_mark_eV": -4.2, "upper_mark_eV": -0.3}, "La 4f": {"electrons_per_atom": 0.2, "centre_eV": -1.53, "lower_mark_eV": -2.9, "upper_mark_eV": -0.2}, "Ni 3d": {"electrons_per_atom": 8.9, "centre_eV": -1.85, "lower_mark_eV": -2.6, "upper_mark_eV": -1.0}, "Al 3p": {"electrons_per_atom": 2.2, "centre_eV": -2.29, "lower_mark_eV": -4.4, "upper_mark_eV": -0.3}}, "states_at_the_fermi_level_per_eV_per_atom": 0.8, "mean_states_per_eV_per_atom_in_ranges_from_the_fermi_level": {"−1.5 to 0 eV": 1.11, "−0.3 to 0 eV": 0.87, "0 to 0.3 eV": 0.79, "0 to 1.5 eV": 0.99}, "shares_at_the_fermi_level_percent": {"La 5d": 48, "Ni 3d": 24, "Al 3p": 12, "La 4f": 5, "the rest": 11}, "states_at_the_fermi_level_per_eV_per_atom_of_its_element": {"La 5d": 0.9, "La 4f": 0.086, "Ni 3d": 0.44, "Al 3p": 0.7}}, "ground_state": {"method": "r²SCAN", "program": "our DFT code", "energy_above_hull_meV_per_atom": 14, "magnetic_order": "none"}, "notes_on_the_results": {"notes": ["Within 1.5 eV of the Fermi level the density of states, per eV and atom and averaged over about 0.1 eV, is highest (2.46) at −1.35 eV. It stays above half of that from −2.83 to −1.18 eV, which reaches beyond those 1.5 eV. Within 1.5 eV of the Fermi level it is lowest (0.74) at −1.05 eV."]}, "run_times": {"this_property": ["Our DFT code, r²SCAN single point with density of states (14 atoms, 243 k-points, 1,445-point k-mesh for the density of states): 55 s on 16 vCPUs (AMD EPYC)."]}}